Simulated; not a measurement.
{"formula": "HfNb5C4", "space_group": "C2/m", "property": "optical response and colour of a metal", "method": {"name": "r²SCAN", "program": "dft", "known_error": "In our tests on 21 metals, its reflectance near 633 nm missed the measured one by 4 percentage points in the median, but by 19 to 28 in copper, TiN and AuAl₂, and in an earlier test by 38 in VN."}, "notes": ["The spectrum is that of independent particles, without local fields or spin–orbit coupling. The free electrons' damping isn't calculated, but taken as 0.1 eV. The transitions between bands are smeared by 0.1 eV, and their lifetimes, which would smooth peaks and dips, are left out.", "A reflectance is a flat surface's at normal incidence, and the colour is that of its mirror reflection in daylight. They and ε are means over polarisations. The film is free-standing and has that mean ε, and the sunlight is AM1.5G. The sphere is far smaller than the wavelength, and a value for a range is a mean over photon energy.", "The lowest plasmon is taken as the first energy at which ε₁ rises through zero with an ε₂ under 2, or under 5 if that zero is sharp. The strongest peak of energy loss can lie far higher. Over 8 eV ε₁ often grazes zero, so the plasmon can be many eV wide, and another zero could have counted. Its energy hasn't been tested against measurement."], "values": {"unscreened_plasma_energy_of_free_electrons_eV": 3.05, "least_unscreened_plasma_energy_over_polarisations_eV": 2.27, "polarisation_of_plasmon_and_onset": "in the direction in which the crystal conducts best", "lowest_plasmon_eV": 22.37, "interband_onset_eV": null, "reflectance_percent": {"450 nm": 45, "550 nm": 50, "633 nm": 52, "650 nm": 52}, "permittivity_at_633_nm": {"ε1": 3.7, "ε2": 21}, "interband_ε2": {"0.5 eV": 54, "0.75 eV": 36, "1 eV": 30, "1.25 eV": 27, "1.5 eV": 27, "2 eV": 20, "3 eV": 15, "5 eV": 11}, "colour_CIELAB": {"L*": 76, "a*": 1, "b*": 4, "C*": 4}, "sunlight_absorbed_by_an_opaque_piece_percent": 46, "daylight_through_a_10_nm_film_percent": 24, "width_of_hyperbolic_range_eV": 0.0, "absorption_of_a_small_sphere_in_water_um2_per_um3": {"400 to 700 nm": 13, "700 to 1350 nm": 4.6}, "mean_interband_ε2_from_800_to_2500_nm": 33}, "structure": {"cell": {"a": 13.793, "b": 3.156, "c": 6.337, "beta": 104.3}, "sites": [["Hf", "2a", 0, 0, 0], ["Nb", "2c", 0, 0, 0.5], ["Nb", "4i", 0.332, 0, 0.6741], ["Nb", "4i", 0.3348, 0, 0.1543], ["C", "4i", 0.1693, 0, 0.088], ["C", "4i", 0.4956, 0, 0.7403]], "relaxed_in": "r²SCAN", "starting_structure": "a calculated one from the Alexandria database"}, "ground_state": {"method": "r²SCAN", "program": "dft", "energy_above_hull_meV_per_atom": 70, "magnetic_order": "none"}, "notes_on_the_results": {"notes": ["The free electrons' plasma energy is 3.05 eV (3.5 along b, 3.2 at 6° from c and 2.3 nearly perpendicular to the bc plane). The plasmon is given for light polarised in the direction in which the crystal conducts best. That polarisation's ε₁ first rises through zero at 1.06 eV, but with an ε₂ of 26 that is too damped to count as a plasmon. The lowest zero that is sharp, or has little loss, is the plasmon at 22.37 eV.", "For light polarised in the direction in which the crystal conducts best, the ε₂ of the transitions between bands is already over 1 at 0.3 eV, the lowest energy that is looked at, so no onset is given. A clear window, in which it stays under 1 just above the plasmon, is looked for only where the plasmon lies under 5 eV.", "At 633 nm, depending on the polarisation, the reflectance runs from 49 to 55%, a contrast of 5 points by the unrounded values.", "The absorption of a small sphere of it in water has no strong, clear peak between 0.5 and 5 eV, but rises to 42 μm² per μm³ by 5 eV. The sphere's plasmon needs ε₁ near −3.5 and a small ε₂.", "From 3.81 eV to 4.76 eV, ε₁ is negative for one polarisation and positive for another, and that is the widest of several such stretches. But to count as hyperbolic it has to be larger in size than ε₂ in both, and no such range is 0.05 eV wide. Within that stretch it comes nearest at 4.16 eV, where ε is −1.7 + 13i along b and 3.4 + 13i along c."]}, "run_times": {"this_property": ["r²SCAN single point with independent-particle optics (10 atoms, 525 k-points, 73 empty bands): 9.3 min on 16 vCPUs (AMD EPYC)."]}}